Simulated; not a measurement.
{"material": "CuTe on 3C-SiC(001)", "family": "contacts to silicon carbide", "design": {"semiconductor": "3C-SiC", "face": "(001)", "contact": "CuTe"}, "name": "CuTe on 3C-SiC(001)", "semiconductor": "3C-SiC", "semiconductor_face": "(001)", "contact": "CuTe", "contact_structure": "relaxed from COD 1526237", "contact_space_group": "Pmmn", "spin": "none, so any magnetic order is left out", "terminating_element": null, "segregated_element": null, "method": "Periodic cells of alternating semiconductor and contact, each with two interfaces and its own orientation of the contact, which takes the strain. The learned potential PET-MAD chose each cell's endings and arrangement. Our DFT code then relaxed all but the semiconductor's middle in r²SCAN (PAW, 480 eV). A barrier joins r²SCAN's Fermi level to the bulk's HSE06 band edges through the electrostatic potential in that middle, with spin–orbit coupling in the valence edge. It and the interface energy are means of the cell's two interfaces. The interface energy is against the bulk semiconductor and the strained contact, whose strain energy is the learned potential's, at the chemical potentials given, which are in the middle of any range that is left free, and against the pure element for any added atoms. That with no reservoir has each cell at the potentials that favour it least, of those that the two crystals allow. A relaxation has settled once its forces are under 0.12 eV/Å and the next step promises under 0.03 eV, or once they are under 0.35 eV/Å and two steps have gained under 0.03 eV.", "check_against_measurements": {"summary": "This method failed its comparison with measurements on such contacts. Against 8 published barriers of cleanly laid or reacted contacts on bare 6H-SiC, it was 0.39 eV off (root mean square), and 0.18 eV too high on average. Seven more, on oxygen-covered 3C-SiC, were 0.71 eV too low. Over all 15, the difference between two contacts was 0.51 eV off, which is worse than the 0.41 eV of predicting none, and had the right sign in only 12 of 23 pairs that differ by 0.2 eV or more. Most compounds, and interface energies, are unchecked. The calculated gaps are 0.11 to 0.14 eV under the measured ones in Hara's thesis (Kyoto University). So these values are this method's, and aren't known to be a real contact's.", "properties": {}}, "notes": ["every interface is clean and at 0 K; the search lets the outer 3 to 4 Å of each crystal mix, which for a reactive metal can take up most or all of the contact, as that may be only 11 Å thick", "the search is short and can miss the lowest arrangement, and the barriers have no image lowering or band bending", "the k-mesh is shifted to leave out the zone's centre, so states at a band's very edge aren't sampled; a negative barrier means that the Fermi level lies in the band, and its size is rough", "VASP supplied the band edges' small steps from the k-mesh to the true extrema, and the spin–orbit shift"], "caution": "Some of these results are doubtful; see the notes after them.", "electron_barrier_eV": 0.07, "hole_barrier_eV": 2.15, "hse06_band_gap_eV": 2.22, "interface_energy_J_per_m2": 1.37, "interface_energy_with_no_reservoir_J_per_m2": 1.71, "values_are": "means over the cells", "cells_without_a_result": 0, "barrier_standard_error_eV": 0.17, "barrier_standard_error_is": "from these cells' scatter", "chemical_potentials_against_the_elements_eV": {"Si": -0.36, "C": -0.36, "Cu": -0.08, "Te": -0.08}, "cells": [{"contact_face": "(001)", "contact_strains_percent": [2.3, -4.9], "area_angstrom2": 75.8, "formula": "C72Cu14Si80Te23", "electron_barrier_eV": -0.28, "hole_barrier_eV": 2.5, "interface_energy_J_per_m2": 1.33, "k_mesh": [4, 2, 1], "largest_force_eV_per_angstrom": 0.42, "relaxation_settled": false, "thickest_mixed_layer_angstrom": 0.0, "contact_atoms": 37, "contact_atoms_over_3.6_angstrom_from_the_semiconductors": 26, "structure_from_the_learned_potential": {"lattice_angstrom": [[6.157, 0.0, 0.0], [0.0, 12.314, 0.0], [-1.361, -0.327, 35.329]], "species": ["Te", "Te", "Te", "Te", "Te", "Te", "Cu", "Cu", "Si", "Si", "Si", "Si", "Si", "Si", "Si", "Si", "C", "C", "C", "C", "C", "C", "C", "C", "Si", "Si", "Si", "Si", "Si", "Si", "Si", "Si", "C", "C", "C", "C", "C", "C", "C", "C", "Si", "Si", "Si", "Si", "Si", "Si", "Si", "Si", "C", "C", "C", "C", "C", "C", "C", "C", "Si", "Si", "Si", "Si", "Si", "Si", "Si", "Si", "C", "C", "C", "C", "C", "C", "C", "C", "Si", "Si", "Si", "Si", "Si", "Si", "Si", "Si", "C", "C", "C", "C", "C", "C", "C", "C", "Si", "Si", "Si", "Si", "Si", "Si", "Si", "Si", "C", "C", "C", "C", "C", "C", "C", "C", "Si", "Si", "Si", "Si", "Si", "Si", "Si", "Si", "C", "C", "C", "C", "C", "C", "C", "C", "Si", "Si", "Si", "Si", "Si", "Si", "Si", "Si", "C", "C", "C", "C", "C", "C", "C", "C", "Si", "Si", "Si", "Si", "Si", "Si", "Si", "Si", "C", "C", "C", "C", "C", "C", "C", "C", "Si", "Si", "Si", "Si", "Si", "Si", "Si", "Si", "Te", "Te", "Te", "Te", "Te", "Te", "Te", "Te", "Te", "Te", "Te", "Cu", "Cu", "Cu", "Cu", "Cu", "Cu", "Cu", "Cu", "Cu", "Cu", "Cu", "Cu", "Te", "Te", "Te", "Te", "Te", "Te"], "cartesian_positions_angstrom": [[3.084, -2.193, -13.848], [-0.025, 6.128, -13.964], [3.075, 7.773, -12.412], [3.075, 4.408, -12.175], [0.007, 1.786, -12.177], [0.002, 10.552, -12.206], [6.158, 4.39, -12.197], [6.162, 7.919, -12.228], [1.854, 10.765, -10.348], [4.306, 1.564, -10.321], [4.301, 10.766, -10.348], [1.852, 1.564, -10.318], [1.282, 7.734, -10.316], [1.313, 4.595, -10.303], [4.871, 7.736, -10.319], [4.839, 4.596, -10.305], [1.535, 6.168, -9.297], [4.618, 6.17, -9.298], [1.554, 0.006, -9.297], [4.601, 12.32, -9.296], [1.551, 9.247, -9.252], [4.611, 3.074, -9.233], [4.603, 9.248, -9.252], [1.544, 3.074, -9.231], [-0.0, 0.004, -8.22], [3.077, 6.164, -8.2], [-0.001, 9.27, -8.169], [6.156, 3.048, -8.151], [-0.001, 6.167, -8.156], [3.078, 0.003, -8.146], [3.078, 9.215, -8.148], [3.078, 3.106, -8.135], [-0.001, 4.615, -7.094], [-0.001, 7.712, -7.094], [-0.001, 1.518, -7.087], [-0.0, 10.798, -7.097], [3.077, 7.68, -7.085], [3.078, 4.644, -7.085], [3.078, 1.548, -7.076], [3.078, 10.771, -7.082], [4.618, 7.697, -5.988], [4.618, 4.625, -5.986], [1.538, 7.697, -5.988], [4.62, 1.535, -5.984], [1.538, 4.624, -5.987], [4.62, 10.78, -5.989], [1.536, 1.535, -5.984], [1.537, 10.78, -5.989], [1.539, -0.0, -4.902], [1.538, 3.08, -4.908], [1.536, 6.16, -4.903], [1.538, 9.238, -4.908], [4.617, -0.0, -4.902], [4.619, 3.081, -4.907], [4.62, 6.16, -4.903], [4.618, 9.238, -4.908], [3.079, 9.236, -3.81], [3.079, 0.0, -3.81], [3.079, 3.079, -3.81], [3.079, 6.157, -3.81], [6.157, 9.236, -3.81], [6.157, 0.0, -3.81], [6.157, 3.079, -3.81], [0.0, 6.157, -3.81], [3.079, 10.775, -2.721], [3.079, 1.539, -2.721], [3.079, 4.618, -2.721], [3.079, 7.696, -2.721], [6.157, 10.775, -2.721], [6.157, 1.539, -2.721], [6.157, 4.618, -2.721], [0.0, 7.696, -2.721], [4.618, 7.696, -1.633], [4.618, 10.775, -1.633], [4.618, 1.539, -1.633], [4.618, 4.618, -1.633], [1.539, 7.696, -1.633], [1.539, 10.775, -1.633], [1.539, 1.539, -1.633], [1.539, 4.618, -1.633], [4.618, 9.236, -0.544], [4.618, 0.0, -0.544], [4.618, 3.079, -0.544], [4.618, 6.157, -0.544], [1.539, 9.236, -0.544], [1.539, 0.0, -0.544], [1.539, 3.079, -0.544], [1.539, 6.157, -0.544], [0.0, 6.157, 0.544], [0.0, 9.236, 0.544], [0.0, 0.0, 0.544], [0.0, 3.079, 0.544], [3.079, 6.157, 0.544], [3.079, 9.236, 0.544], [3.079, 0.0, 0.544], [3.079, 3.079, 0.544], [0.0, 7.696, 1.633], [0.0, 10.775, 1.633], [0.0, 1.539, 1.633], [0.0, 4.618, 1.633], [3.079, 7.696, 1.633], [3.079, 10.775, 1.633], [3.079, 1.539, 1.633], [3.079, 4.618, 1.633], [1.539, 4.618, 2.721], [1.539, 7.696, 2.721], [1.539, 10.775, 2.721], [1.539, 1.539, 2.721], [4.618, 4.618, 2.721], [4.618, 7.696, 2.721], [4.618, 10.775, 2.721], [4.618, 1.539, 2.721], [1.539, 6.157, 3.81], [1.539, 9.236, 3.81], [1.539, 0.0, 3.81], [1.539, 3.079, 3.81], [4.618, 6.157, 3.81], [4.618, 9.236, 3.81], [4.618, 0.0, 3.81], [4.618, 3.079, 3.81], [3.079, 3.084, 4.877], [3.079, 6.163, 4.904], [3.079, 9.226, 4.905], [3.079, -0.01, 4.878], [6.157, 3.073, 4.884], [6.157, 6.165, 4.898], [6.157, 9.225, 4.898], [0.0, 0.001, 4.884], [3.079, 1.537, 5.937], [6.157, 10.767, 5.973], [6.157, 4.621, 5.972], [0.0, 1.536, 5.982], [3.079, 10.764, 5.992], [3.079, 4.624, 5.992], [0.001, 7.695, 6.046], [3.079, 7.694, 6.055], [4.583, 1.535, 7.027], [1.576, 1.535, 7.026], [1.524, 10.789, 7.049], [4.634, 10.789, 7.049], [1.524, 4.597, 7.048], [4.634, 4.596, 7.048], [1.536, 7.692, 7.148], [4.623, 7.692, 7.148], [1.55, 0.006, 8.126], [4.608, 0.006, 8.126], [1.551, 3.066, 8.125], [4.608, 3.066, 8.125], [4.627, 9.271, 8.23], [1.529, 9.272, 8.229], [1.531, 6.113, 8.23], [4.628, 6.113, 8.23], [0.001, 0.371, 9.127], [0.001, 2.7, 9.122], [3.079, 12.062, 9.204], [3.08, 3.319, 9.206], [3.078, 9.621, 9.249], [3.079, 5.761, 9.248], [6.157, 9.421, 9.301], [0.001, 5.959, 9.3], [3.081, 1.534, 11.018], [3.08, 7.692, 11.076], [0.004, 11.186, 11.109], [0.004, 4.193, 11.109], [6.157, 7.69, 11.14], [4.603, 9.724, 14.734], [4.618, 5.597, 14.707], [4.601, 1.485, 14.755], [1.525, 9.732, 14.737], [1.536, 5.601, 14.727], [1.523, 1.487, 14.761], [4.619, 11.763, 16.382], [4.603, 7.656, 16.325], [4.62, 3.545, 16.346], [1.52, 11.763, 16.39], [1.545, 7.662, 16.329], [1.52, 3.551, 16.357], [3.077, 9.711, 16.995], [3.102, 5.595, 16.968], [3.069, 1.493, 17.015], [6.135, 9.735, 16.995], [6.123, 5.615, 16.976], [6.137, 1.497, 17.018], [3.04, 11.742, 18.641], [3.069, 7.64, 18.579], [3.074, 3.557, 18.601], [6.115, 11.772, 18.661], [6.166, 7.679, 18.567], [6.16, 3.571, 18.604]]}, "structure_relaxed_in_r2scan": {"lattice_angstrom": [[6.157, 0.0, 0.0], [0.0, 12.314, 0.0], [-1.306, -0.375, 36.009]], "species": ["Te", "Te", "Te", "Te", "Te", "Te", "Cu", "Cu", "Si", "Si", "Si", "Si", "Si", "Si", "Si", "Si", "C", "C", "C", "C", "C", "C", "C", "C", "Si", "Si", "Si", "Si", "Si", "Si", "Si", "Si", "C", "C", "C", "C", "C", "C", "C", "C", "Si", "Si", "Si", "Si", "Si", "Si", "Si", "Si", "C", "C", "C", "C", "C", "C", "C", "C", "Si", "Si", "Si", "Si", "Si", "Si", "Si", "Si", "C", "C", "C", "C", "C", "C", "C", "C", "Si", "Si", "Si", "Si", "Si", "Si", "Si", "Si", "C", "C", "C", "C", "C", "C", "C", "C", "Si", "Si", "Si", "Si", "Si", "Si", "Si", "Si", "C", "C", "C", "C", "C", "C", "C", "C", "Si", "Si", "Si", "Si", "Si", "Si", "Si", "Si", "C", "C", "C", "C", "C", "C", "C", "C", "Si", "Si", "Si", "Si", "Si", "Si", "Si", "Si", "C", "C", "C", "C", "C", "C", "C", "C", "Si", "Si", "Si", "Si", "Si", "Si", "Si", "Si", "C", "C", "C", "C", "C", "C", "C", "C", "Si", "Si", "Si", "Si", "Si", "Si", "Si", "Si", "Te", "Te", "Te", "Te", "Te", "Te", "Te", "Te", "Te", "Te", "Te", "Cu", "Cu", "Cu", "Cu", "Cu", "Cu", "Cu", "Cu", "Cu", "Cu", "Cu", "Cu", "Te", "Te", "Te", "Te", "Te", "Te"], "cartesian_positions_angstrom": [[3.108, -2.21, -13.824], [-0.008, 6.138, -13.997], [3.076, 7.756, -12.425], [3.074, 4.418, -12.184], [-0.002, 1.793, -12.192], [0.001, 10.527, -12.208], [6.157, 4.449, -12.15], [6.161, 7.884, -12.182], [1.836, 10.757, -10.339], [4.325, 1.566, -10.326], [4.317, 10.758, -10.342], [1.827, 1.564, -10.324], [1.306, 7.728, -10.313], [1.333, 4.6, -10.299], [4.851, 7.73, -10.315], [4.818, 4.602, -10.301], [1.539, 6.16, -9.274], [4.612, 6.162, -9.275], [1.559, 0.009, -9.29], [4.596, 12.324, -9.294], [1.554, 9.243, -9.234], [4.603, 3.078, -9.229], [4.599, 9.244, -9.236], [1.549, 3.077, -9.229], [-0.003, 0.004, -8.23], [3.076, 6.164, -8.181], [-0.002, 9.269, -8.171], [6.155, 3.046, -8.157], [-0.002, 6.169, -8.156], [3.078, 0.005, -8.146], [3.077, 9.21, -8.14], [3.076, 3.106, -8.129], [-0.001, 4.614, -7.092], [-0.001, 7.712, -7.086], [-0.002, 1.517, -7.093], [-0.0, 10.803, -7.098], [3.078, 7.682, -7.063], [3.079, 4.639, -7.066], [3.079, 1.546, -7.062], [3.08, 10.775, -7.072], [4.622, 7.698, -5.982], [4.624, 4.621, -5.983], [1.533, 7.697, -5.983], [4.626, 1.534, -5.986], [1.532, 4.621, -5.984], [4.626, 10.782, -5.991], [1.529, 1.535, -5.987], [1.532, 10.781, -5.992], [1.542, 0.001, -4.9], [1.54, 3.077, -4.903], [1.537, 6.158, -4.899], [1.54, 9.241, -4.903], [4.616, 0.001, -4.898], [4.618, 3.078, -4.902], [4.62, 6.158, -4.898], [4.618, 9.242, -4.903], [3.079, 9.236, -3.81], [3.079, 0.0, -3.81], [3.079, 3.079, -3.81], [3.079, 6.157, -3.81], [6.157, 9.236, -3.81], [6.157, 0.0, -3.81], [6.157, 3.079, -3.81], [0.0, 6.157, -3.81], [3.079, 10.775, -2.721], [3.079, 1.539, -2.721], [3.079, 4.618, -2.721], [3.079, 7.696, -2.721], [6.157, 10.775, -2.721], [6.157, 1.539, -2.721], [6.157, 4.618, -2.721], [0.0, 7.696, -2.721], [4.618, 7.696, -1.633], [4.618, 10.775, -1.633], [4.618, 1.539, -1.633], [4.618, 4.618, -1.633], [1.539, 7.696, -1.633], [1.539, 10.775, -1.633], [1.539, 1.539, -1.633], [1.539, 4.618, -1.633], [4.618, 9.236, -0.544], [4.618, 0.0, -0.544], [4.618, 3.079, -0.544], [4.618, 6.157, -0.544], [1.539, 9.236, -0.544], [1.539, 0.0, -0.544], [1.539, 3.079, -0.544], [1.539, 6.157, -0.544], [0.0, 6.157, 0.544], [0.0, 9.236, 0.544], [0.0, 0.0, 0.544], [0.0, 3.079, 0.544], [3.079, 6.157, 0.544], [3.079, 9.236, 0.544], [3.079, 0.0, 0.544], [3.079, 3.079, 0.544], [0.0, 7.696, 1.633], [0.0, 10.775, 1.633], [0.0, 1.539, 1.633], [0.0, 4.618, 1.633], [3.079, 7.696, 1.633], [3.079, 10.775, 1.633], [3.079, 1.539, 1.633], [3.079, 4.618, 1.633], [1.539, 4.618, 2.721], [1.539, 7.696, 2.721], [1.539, 10.775, 2.721], [1.539, 1.539, 2.721], [4.618, 4.618, 2.721], [4.618, 7.696, 2.721], [4.618, 10.775, 2.721], [4.618, 1.539, 2.721], [1.539, 6.157, 3.81], [1.539, 9.236, 3.81], [1.539, 0.0, 3.81], [1.539, 3.079, 3.81], [4.618, 6.157, 3.81], [4.618, 9.236, 3.81], [4.618, 0.0, 3.81], [4.618, 3.079, 3.81], [3.079, 3.089, 4.883], [3.079, 6.17, 4.913], [3.079, 9.221, 4.912], [3.079, -0.014, 4.883], [6.157, 3.076, 4.888], [6.157, 6.167, 4.91], [6.157, 9.224, 4.911], [0.0, -0.001, 4.89], [3.079, 1.538, 5.934], [6.158, 10.766, 5.982], [6.158, 4.622, 5.978], [0.0, 1.539, 5.971], [3.079, 10.762, 5.988], [3.079, 4.628, 5.989], [0.001, 7.695, 6.054], [3.079, 7.695, 6.069], [4.589, 1.536, 7.028], [1.569, 1.536, 7.028], [1.533, 10.783, 7.068], [4.625, 10.782, 7.068], [1.53, 4.601, 7.063], [4.628, 4.601, 7.063], [1.539, 7.694, 7.176], [4.62, 7.694, 7.176], [1.543, 0.016, 8.121], [4.616, 0.016, 8.121], [1.545, 3.058, 8.122], [4.614, 3.058, 8.122], [4.619, 9.281, 8.246], [1.538, 9.282, 8.246], [1.535, 6.102, 8.242], [4.623, 6.102, 8.242], [0.001, 0.367, 9.14], [0.001, 2.707, 9.141], [3.079, 12.092, 9.186], [3.08, 3.283, 9.195], [3.079, 9.657, 9.316], [3.079, 5.72, 9.299], [6.157, 9.419, 9.301], [0.001, 5.969, 9.305], [3.08, 1.528, 11.054], [3.079, 7.605, 11.174], [0.002, 11.183, 11.12], [0.001, 4.2, 11.123], [6.158, 7.706, 11.094], [4.606, 9.746, 15.013], [4.606, 5.626, 14.999], [4.619, 1.521, 15.025], [1.53, 9.754, 15.02], [1.532, 5.633, 15.014], [1.542, 1.534, 15.039], [4.618, 11.791, 16.68], [4.598, 7.687, 16.656], [4.624, 3.582, 16.667], [1.547, 11.795, 16.686], [1.537, 7.686, 16.661], [1.527, 3.591, 16.682], [3.078, 9.627, 17.303], [3.096, 5.53, 17.299], [3.089, 1.417, 17.327], [6.145, 9.851, 17.305], [6.123, 5.757, 17.296], [6.147, 1.639, 17.32], [3.066, 11.533, 18.984], [3.053, 7.458, 18.948], [3.08, 3.356, 18.959], [6.148, 12.029, 18.973], [6.142, 7.917, 18.947], [6.16, 3.829, 18.955]]}}, {"contact_face": "(010)", "contact_strains_percent": [6.3, -6.5], "area_angstrom2": 47.4, "formula": "C45Cu14Si50Te14", "electron_barrier_eV": 0.27, "hole_barrier_eV": 1.96, "interface_energy_J_per_m2": 1.34, "rough_electron_barriers_at_the_semiconductors_upper_and_lower_faces_from_the_field_in_its_middle_eV": [0.46, 0.08], "k_mesh": [4, 4, 1], "largest_force_eV_per_angstrom": 0.055, "relaxation_settled": true, "thickest_mixed_layer_angstrom": 0.0, "contact_atoms": 28, "contact_atoms_over_3.6_angstrom_from_the_semiconductors": 20, "structure_from_the_learned_potential": {"lattice_angstrom": [[3.079, 6.157, 0.0], [-6.157, 3.079, 0.0], [2.36, -1.096, 35.901]], "species": ["Cu", "Cu", "Te", "Te", "Te", "Te", "Cu", "Cu", "Si", "Si", "Si", "Si", "Si", "C", "C", "C", "C", "C", "Si", "Si", "Si", "Si", "Si", "C", "C", "C", "C", "C", "Si", "Si", "Si", "Si", "Si", "C", "C", "C", "C", "C", "Si", "Si", "Si", "Si", "Si", "C", "C", "C", "C", "C", "Si", "Si", "Si", "Si", "Si", "C", "C", "C", "C", "C", "Si", "Si", "Si", "Si", "Si", "C", "C", "C", "C", "C", "Si", "Si", "Si", "Si", "Si", "C", "C", "C", "C", "C", "Si", "Si", "Si", "Si", "Si", "C", "C", "C", "C", "C", "Si", "Si", "Si", "Si", "Si", "C", "C", "C", "C", "C", "Si", "Si", "Si", "Si", "Si", "Cu", "Te", "Te", "Cu", "Te", "Te", "Cu", "Cu", "Cu", "Cu", "Te", "Te", "Cu", "Cu", "Te", "Te", "Cu", "Cu", "Te", "Te"], "cartesian_positions_angstrom": [[-0.22, 0.758, -14.857], [1.821, 4.519, -14.683], [0.408, 6.647, -14.316], [-0.323, 3.204, -14.028], [-3.008, 4.397, -12.208], [-3.145, 7.964, -12.188], [-0.229, 1.366, -12.182], [-2.844, 1.721, -12.114], [-1.274, 7.711, -10.352], [-4.852, 4.61, -10.373], [-1.231, 4.606, -10.332], [1.198, 4.644, -10.33], [-1.521, 1.543, -10.293], [-1.526, 6.165, -9.299], [1.518, 3.082, -9.31], [-4.621, 3.084, -9.277], [1.522, 6.146, -9.234], [-1.52, 3.097, -9.233], [-3.082, 6.162, -8.224], [-3.08, 9.211, -8.173], [-3.076, 3.11, -8.173], [-0.005, 6.173, -8.137], [0.005, 3.071, -8.138], [-3.082, 4.642, -7.099], [-3.079, 7.68, -7.098], [0.004, 1.523, -7.083], [-3.084, 1.563, -7.082], [0.0, 4.622, -7.071], [-4.615, 4.619, -5.99], [-1.544, 7.699, -5.99], [-1.545, 4.625, -5.989], [-1.539, 1.542, -5.987], [1.544, 4.616, -5.987], [-4.618, 3.08, -4.904], [1.539, 3.078, -4.903], [1.54, 6.158, -4.905], [-1.541, 3.083, -4.905], [-1.54, 6.161, -4.903], [0.0, 6.157, -3.81], [-3.079, 3.079, -3.81], [-3.079, 6.157, -3.81], [0.0, 0.0, -3.81], [0.0, 3.079, -3.81], [-3.079, 1.539, -2.721], [-3.079, 4.618, -2.721], [-3.079, 7.696, -2.721], [0.0, 1.539, -2.721], [0.0, 4.618, -2.721], [1.539, 4.618, -1.633], [-1.539, 1.539, -1.633], [-1.539, 4.618, -1.633], [-1.539, 7.696, -1.633], [-4.618, 4.618, -1.633], [1.539, 6.157, -0.544], [-1.539, 3.079, -0.544], [-1.539, 6.157, -0.544], [-4.618, 3.079, -0.544], [1.539, 3.079, -0.544], [-3.079, 6.157, 0.544], [0.0, 0.0, 0.544], [0.0, 3.079, 0.544], [0.0, 6.157, 0.544], [-3.079, 3.079, 0.544], [-3.079, 7.696, 1.633], [0.0, 1.539, 1.633], [0.0, 4.618, 1.633], [-3.079, 1.539, 1.633], [-3.079, 4.618, 1.633], [-1.539, 4.618, 2.721], [-1.539, 7.696, 2.721], [-4.618, 4.618, 2.721], [1.539, 4.618, 2.721], [-1.539, 1.539, 2.721], [-1.539, 6.157, 3.81], [-4.618, 3.079, 3.81], [1.539, 3.079, 3.81], [1.539, 6.157, 3.81], [-1.539, 3.079, 3.81], [-0.001, 3.074, 4.895], [-0.0, 6.153, 4.894], [-3.076, 3.078, 4.893], [-3.074, 6.161, 4.9], [-0.003, -0.005, 4.901], [-0.013, 7.693, 5.983], [0.013, 4.614, 5.99], [-3.062, 4.62, 5.986], [-0.015, 1.535, 5.991], [-3.08, 7.695, 6.014], [-4.613, 4.619, 7.046], [-1.512, 4.612, 7.072], [-1.571, 1.526, 7.071], [-1.531, 7.71, 7.093], [1.533, 4.601, 7.103], [-1.543, 3.063, 8.165], [-1.519, 6.158, 8.177], [-4.612, 3.105, 8.161], [1.531, 3.055, 8.181], [1.524, 6.146, 8.197], [-3.076, 3.408, 9.207], [-0.013, 2.649, 9.207], [-0.003, 6.128, 9.268], [-3.071, 6.112, 9.267], [0.012, 0.157, 9.29], [-2.815, 7.721, 10.938], [-3.097, 1.721, 11.105], [-0.122, 4.346, 11.104], [-2.791, 4.83, 11.132], [-4.229, 5.151, 13.214], [-3.269, 8.677, 13.269], [-2.131, 6.557, 13.993], [-3.997, 2.713, 14.117], [-2.99, 4.642, 15.472], [-1.141, 7.433, 16.201], [-1.887, 2.2, 15.414], [-0.381, 5.175, 15.284], [-3.098, 3.098, 17.554], [-1.798, 5.399, 17.522], [-4.495, 5.329, 17.54], [-2.866, 8.66, 17.532], [-2.97, 4.668, 19.599], [-1.17, 7.437, 18.929], [-1.921, 2.197, 19.729], [-0.36, 5.14, 19.716]]}, "structure_relaxed_in_r2scan": {"lattice_angstrom": [[3.079, 6.157, 0.0], [-6.157, 3.079, 0.0], [2.399, -1.127, 36.002]], "species": ["Cu", "Cu", "Te", "Te", "Te", "Te", "Cu", "Cu", "Si", "Si", "Si", "Si", "Si", "C", "C", "C", "C", "C", "Si", "Si", "Si", "Si", "Si", "C", "C", "C", "C", "C", "Si", "Si", "Si", "Si", "Si", "C", "C", "C", "C", "C", "Si", "Si", "Si", "Si", "Si", "C", "C", "C", "C", "C", "Si", "Si", "Si", "Si", "Si", "C", "C", "C", "C", "C", "Si", "Si", "Si", "Si", "Si", "C", "C", "C", "C", "C", "Si", "Si", "Si", "Si", "Si", "C", "C", "C", "C", "C", "Si", "Si", "Si", "Si", "Si", "C", "C", "C", "C", "C", "Si", "Si", "Si", "Si", "Si", "C", "C", "C", "C", "C", "Si", "Si", "Si", "Si", "Si", "Cu", "Te", "Te", "Cu", "Te", "Te", "Cu", "Cu", "Cu", "Cu", "Te", "Te", "Cu", "Cu", "Te", "Te", "Cu", "Cu", "Te", "Te"], "cartesian_positions_angstrom": [[-0.277, 0.756, -14.893], [1.655, 4.578, -14.804], [0.322, 6.724, -14.363], [-0.312, 3.15, -14.029], [-2.984, 4.351, -12.217], [-3.199, 7.96, -12.211], [-0.184, 1.366, -12.143], [-2.87, 1.681, -12.092], [-1.323, 7.704, -10.365], [-4.82, 4.608, -10.362], [-1.242, 4.597, -10.32], [1.22, 4.643, -10.312], [-1.505, 1.537, -10.296], [-1.526, 6.162, -9.29], [1.526, 3.078, -9.288], [-4.616, 3.074, -9.273], [1.527, 6.151, -9.222], [-1.517, 3.085, -9.224], [-3.078, 6.159, -8.213], [-3.075, 9.205, -8.171], [-3.076, 3.105, -8.175], [-0.003, 6.175, -8.138], [0.007, 3.063, -8.136], [-3.079, 4.634, -7.092], [-3.074, 7.679, -7.087], [0.007, 1.519, -7.076], [-3.081, 1.559, -7.076], [0.001, 4.619, -7.069], [-4.613, 4.616, -5.989], [-1.54, 7.698, -5.988], [-1.543, 4.621, -5.988], [-1.538, 1.539, -5.986], [1.545, 4.614, -5.987], [-4.617, 3.078, -4.901], [1.539, 3.077, -4.901], [1.541, 6.156, -4.902], [-1.54, 3.08, -4.903], [-1.539, 6.159, -4.901], [0.0, 6.157, -3.81], [-3.079, 3.079, -3.81], [-3.079, 6.157, -3.81], [0.0, 0.0, -3.81], [0.0, 3.079, -3.81], [-3.079, 1.539, -2.721], [-3.079, 4.618, -2.721], [-3.079, 7.696, -2.721], [0.0, 1.539, -2.721], [0.0, 4.618, -2.721], [1.539, 4.618, -1.633], [-1.539, 1.539, -1.633], [-1.539, 4.618, -1.633], [-1.539, 7.696, -1.633], [-4.618, 4.618, -1.633], [1.539, 6.157, -0.544], [-1.539, 3.079, -0.544], [-1.539, 6.157, -0.544], [-4.618, 3.079, -0.544], [1.539, 3.079, -0.544], [-3.079, 6.157, 0.544], [0.0, 0.0, 0.544], [0.0, 3.079, 0.544], [0.0, 6.157, 0.544], [-3.079, 3.079, 0.544], [-3.079, 7.696, 1.633], [0.0, 1.539, 1.633], [0.0, 4.618, 1.633], [-3.079, 1.539, 1.633], [-3.079, 4.618, 1.633], [-1.539, 4.618, 2.721], [-1.539, 7.696, 2.721], [-4.618, 4.618, 2.721], [1.539, 4.618, 2.721], [-1.539, 1.539, 2.721], [-1.539, 6.157, 3.81], [-4.618, 3.079, 3.81], [1.539, 3.079, 3.81], [1.539, 6.157, 3.81], [-1.539, 3.079, 3.81], [-0.001, 3.076, 4.898], [-0.001, 6.155, 4.897], [-3.077, 3.08, 4.894], [-3.074, 6.163, 4.903], [-0.003, -0.004, 4.905], [-0.016, 7.696, 5.976], [0.016, 4.615, 5.984], [-3.062, 4.621, 5.979], [-0.013, 1.537, 5.988], [-3.079, 7.697, 6.01], [-4.608, 4.619, 7.046], [-1.511, 4.615, 7.067], [-1.577, 1.53, 7.068], [-1.533, 7.713, 7.099], [1.536, 4.608, 7.106], [-1.542, 3.068, 8.15], [-1.525, 6.153, 8.167], [-4.61, 3.11, 8.156], [1.54, 3.057, 8.171], [1.524, 6.156, 8.185], [-3.072, 3.389, 9.203], [-0.011, 2.664, 9.188], [-0.004, 6.12, 9.253], [-3.073, 6.126, 9.27], [0.007, 0.186, 9.297], [-2.859, 7.745, 10.927], [-3.118, 1.703, 11.099], [-0.121, 4.32, 11.096], [-2.741, 4.818, 11.091], [-4.19, 5.106, 13.158], [-3.299, 8.695, 13.276], [-2.2, 6.57, 14.017], [-4.044, 2.716, 14.123], [-3.021, 4.664, 15.489], [-1.134, 7.437, 16.203], [-1.896, 2.257, 15.378], [-0.444, 5.18, 15.254], [-2.978, 3.053, 17.57], [-1.723, 5.399, 17.549], [-4.562, 5.223, 17.544], [-2.786, 8.757, 17.587], [-3.045, 4.662, 19.597], [-1.121, 7.458, 18.974], [-1.904, 2.254, 19.812], [-0.465, 5.139, 19.81]]}}, {"contact_face": "(001)", "contact_strains_percent": [3.1, -5.6], "area_angstrom2": 75.8, "formula": "C80Cu21Si88Te26", "electron_barrier_eV": 0.22, "hole_barrier_eV": 2.0, "interface_energy_J_per_m2": 1.45, "rough_electron_barriers_at_the_semiconductors_upper_and_lower_faces_from_the_field_in_its_middle_eV": [0.49, -0.06], "k_mesh": [4, 4, 1], "largest_force_eV_per_angstrom": 0.08, "relaxation_settled": true, "thickest_mixed_layer_angstrom": 0.0, "contact_atoms": 47, "contact_atoms_over_3.6_angstrom_from_the_semiconductors": 34, "structure_from_the_learned_potential": {"lattice_angstrom": [[-6.157, 6.157, 0.0], [-3.079, -9.236, 0.0], [-3.473, 2.114, 41.265]], "species": ["Te", "Te", "Te", "Te", "Cu", "Cu", "Cu", "Te", "Cu", "Te", "Te", "Cu", "Si", "Si", "Si", "Si", "Si", "Si", "Si", "Si", "C", "C", "C", "C", "C", "C", "C", "C", "Si", "Si", "Si", "Si", "Si", "Si", "Si", "Si", "C", "C", "C", "C", "C", "C", "C", "C", "Si", "Si", "Si", "Si", "Si", "Si", "Si", "Si", "C", "C", "C", "C", "C", "C", "C", "C", "Si", "Si", "Si", "Si", "Si", "Si", "Si", "Si", "C", "C", "C", "C", "C", "C", "C", "C", "Si", "Si", "Si", "Si", "Si", "Si", "Si", "Si", "C", "C", "C", "C", "C", "C", "C", "C", "Si", "Si", "Si", "Si", "Si", "Si", "Si", "Si", "C", "C", "C", "C", "C", "C", "C", "C", "Si", "Si", "Si", "Si", "Si", "Si", "Si", "Si", "C", "C", "C", "C", "C", "C", "C", "C", "Si", "Si", "Si", "Si", "Si", "Si", "Si", "Si", "C", "C", "C", "C", "C", "C", "C", "C", "Si", "Si", "Si", "Si", "Si", "Si", "Si", "Si", "C", "C", "C", "C", "C", "C", "C", "C", "Si", "Si", "Si", "Si", "Si", "Si", "Si", "Si", "C", "C", "C", "C", "C", "C", "C", "C", "Si", "Si", "Si", "Si", "Si", "Si", "Si", "Si", "Cu", "Te", "Te", "Te", "Cu", "Cu", "Te", "Te", "Te", "Te", "Cu", "Te", "Te", "Te", "Te", "Te", "Te", "Cu", "Cu", "Cu", "Cu", "Cu", "Cu", "Cu", "Cu", "Cu", "Cu", "Cu", "Cu", "Te", "Te", "Te", "Te", "Te", "Te"], "cartesian_positions_angstrom": [[-1.743, -3.048, -15.697], [-6.467, 0.939, -14.629], [-10.543, -1.625, -14.482], [-6.424, -5.857, -14.187], [-8.47, -0.303, -13.697], [-3.406, -8.008, -12.14], [-5.998, -4.428, -12.172], [-3.102, -4.453, -12.185], [-5.867, 1.794, -12.25], [-6.231, 4.66, -12.174], [-6.056, -1.695, -12.219], [-3.048, 1.837, -12.102], [-7.958, -1.552, -10.407], [-4.679, -7.698, -10.312], [-4.603, 1.55, -10.369], [-7.409, 1.574, -10.386], [-7.462, -4.614, -10.316], [-4.815, -4.607, -10.248], [-1.87, -1.531, -10.302], [-4.286, -1.54, -10.315], [-7.693, 0.007, -9.349], [-7.702, -3.062, -9.285], [-1.581, -0.007, -9.236], [-4.626, -6.152, -9.238], [-4.606, -0.006, -9.284], [-1.532, -3.078, -9.284], [-4.603, -3.061, -9.241], [-4.604, 3.09, -9.264], [-3.064, -6.138, -8.191], [-6.152, -0.012, -8.216], [-0.016, -0.003, -8.175], [-6.163, -3.044, -8.164], [-6.147, 3.102, -8.181], [-3.101, 0.006, -8.13], [-3.061, -3.103, -8.155], [-3.086, 3.078, -8.132], [-3.063, -7.679, -7.11], [-6.159, 1.536, -7.122], [-6.16, -4.596, -7.087], [-3.083, -1.555, -7.074], [-6.165, -1.52, -7.094], [-6.157, 4.626, -7.087], [-3.066, -4.625, -7.08], [-3.086, 1.541, -7.064], [-7.696, -1.53, -5.99], [-4.628, -1.534, -5.986], [-4.617, -4.62, -5.988], [-7.682, 1.533, -5.992], [-7.698, -4.611, -5.983], [-4.629, 1.54, -5.991], [-1.536, -1.535, -5.984], [-4.606, -7.693, -5.997], [-4.617, -3.078, -4.909], [-4.621, 0.006, -4.903], [-4.623, 3.078, -4.906], [-7.696, 0.002, -4.901], [-1.538, -3.08, -4.91], [-1.538, 0.009, -4.906], [-4.616, -6.161, -4.907], [-7.697, -3.068, -4.906], [-3.079, -6.157, -3.81], [-3.079, -3.079, -3.81], [-3.079, 0.0, -3.81], [-6.157, -3.079, -3.81], [-6.157, 0.0, -3.81], [-6.157, 3.079, -3.81], [0.0, 0.0, -3.81], [-6.157, -6.157, -3.81], [-3.079, -4.618, -2.721], [-3.079, -1.539, -2.721], [-3.079, 1.539, -2.721], [-6.157, -1.539, -2.721], [-6.157, 1.539, -2.721], [-6.157, 4.618, -2.721], [-3.079, -7.696, -2.721], [-6.157, -4.618, -2.721], [-7.696, -1.539, -1.633], [-1.539, -4.618, -1.633], [-1.539, -1.539, -1.633], [-4.618, -4.618, -1.633], [-4.618, -1.539, -1.633], [-4.618, 1.539, -1.633], [-7.696, -4.618, -1.633], [-1.539, 1.539, -1.633], [-7.696, 0.0, -0.544], [-1.539, -3.079, -0.544], [-1.539, 0.0, -0.544], [-4.618, -3.079, -0.544], [-4.618, 0.0, -0.544], [-4.618, 3.079, -0.544], [-7.696, -3.079, -0.544], [-4.618, -6.157, -0.544], [-6.157, -3.079, 0.544], [-6.157, 0.0, 0.544], [-6.157, 3.079, 0.544], [-3.079, -6.157, 0.544], [-3.079, -3.079, 0.544], [-3.079, 0.0, 0.544], [-6.157, -6.157, 0.544], [0.0, 0.0, 0.544], [-6.157, -1.539, 1.633], [-6.157, 1.539, 1.633], [-6.157, 4.618, 1.633], [-3.079, -4.618, 1.633], [-3.079, -1.539, 1.633], [-3.079, 1.539, 1.633], [-6.157, -4.618, 1.633], [-3.079, -7.696, 1.633], [-4.618, -4.618, 2.721], [-4.618, -1.539, 2.721], [-4.618, 1.539, 2.721], [-7.696, -1.539, 2.721], [-1.539, -4.618, 2.721], [-1.539, -1.539, 2.721], [-1.539, 1.539, 2.721], [-7.696, -4.618, 2.721], [-4.618, -3.079, 3.81], [-4.618, 0.0, 3.81], [-4.618, 3.079, 3.81], [-7.696, 0.0, 3.81], [-1.539, -3.079, 3.81], [-1.539, 0.0, 3.81], [-4.618, -6.157, 3.81], [-7.696, -3.079, 3.81], [-3.08, -6.162, 4.894], [-3.077, -3.075, 4.896], [-3.077, 0.0, 4.893], [-6.157, -3.074, 4.896], [-6.155, -0.004, 4.895], [-6.156, 3.072, 4.897], [-0.001, -0.005, 4.895], [-3.079, 3.075, 4.896], [-6.16, 4.612, 5.988], [-6.168, -4.616, 5.989], [-3.08, 1.536, 5.99], [-6.168, 1.53, 5.992], [-3.074, -1.535, 5.988], [-3.086, -4.621, 5.983], [-6.164, -1.537, 5.997], [-3.087, -7.7, 5.986], [-4.624, 4.616, 7.08], [-4.62, 1.545, 7.071], [-4.616, -1.546, 7.068], [-7.709, -1.532, 7.074], [-1.538, -1.543, 7.078], [-4.624, -4.621, 7.072], [-7.706, 1.525, 7.077], [-1.542, 1.533, 7.08], [-7.714, -3.069, 8.161], [-4.622, -0.003, 8.151], [-1.54, -3.09, 8.158], [-4.616, -6.157, 8.171], [-4.612, 3.078, 8.182], [-1.55, -0.005, 8.181], [-4.637, -3.083, 8.174], [-7.696, -0.007, 8.193], [-6.198, -3.084, 9.246], [-3.105, -0.031, 9.256], [-9.232, -3.083, 9.264], [-6.138, -6.168, 9.261], [-6.136, -0.017, 9.26], [-6.168, 3.078, 9.243], [-3.067, -3.094, 9.243], [-3.098, -6.166, 9.282], [-6.162, -1.559, 10.361], [-3.074, 1.515, 10.345], [-3.081, -7.703, 10.385], [-6.17, -4.619, 10.352], [-6.172, 4.616, 10.348], [-3.096, -1.565, 10.347], [-6.151, 1.533, 10.331], [-3.091, -4.621, 10.373], [-4.619, -1.9, 11.399], [-1.549, 1.183, 11.435], [-7.688, -1.298, 11.448], [-4.639, 4.448, 11.399], [-4.619, 1.698, 11.393], [-4.638, -4.347, 11.425], [-1.554, -1.384, 11.494], [-7.682, 1.478, 11.442], [-1.395, -3.087, 13.116], [-7.704, -3.055, 13.304], [-4.8, -6.176, 13.26], [-4.651, -0.13, 13.27], [-4.479, 3.071, 13.257], [-7.357, 0.205, 13.303], [-2.024, -3.18, 15.561], [-5.41, 3.229, 15.598], [-2.976, -0.002, 16.566], [-7.782, 0.152, 15.827], [-5.358, 0.759, 16.561], [-2.202, -0.004, 19.336], [-7.823, -4.573, 19.218], [-3.2, -3.352, 19.292], [-5.757, 1.548, 19.217], [-4.119, -6.255, 19.246], [-6.66, -1.692, 19.268], [-3.81, 1.292, 20.811], [-6.49, 5.409, 21.0], [-4.955, -2.531, 21.037], [-7.466, 2.16, 21.011], [-5.937, -5.282, 20.811], [-8.45, -0.903, 20.93], [-2.567, -1.869, 21.33], [-5.192, 3.262, 21.462], [-3.629, -4.735, 21.559], [-6.154, -0.032, 21.32], [-4.59, -7.356, 21.619], [-7.268, -3.167, 21.512], [-4.267, -0.676, 22.884], [-7.013, 3.813, 23.162], [-5.528, -4.088, 23.201], [-7.932, 0.629, 23.141], [-3.457, 2.353, 23.201], [-9.083, -2.376, 23.176]]}, "structure_relaxed_in_r2scan": {"lattice_angstrom": [[-6.157, 6.157, 0.0], [-3.079, -9.236, 0.0], [-4.024, 2.524, 41.417]], "species": ["Te", "Te", "Te", "Te", "Cu", "Cu", "Cu", "Te", "Cu", "Te", "Te", "Cu", "Si", "Si", "Si", "Si", "Si", "Si", "Si", "Si", "C", "C", "C", "C", "C", "C", "C", "C", "Si", "Si", "Si", "Si", "Si", "Si", "Si", "Si", "C", "C", "C", "C", "C", "C", "C", "C", "Si", "Si", "Si", "Si", "Si", "Si", "Si", "Si", "C", "C", "C", "C", "C", "C", "C", "C", "Si", "Si", "Si", "Si", "Si", "Si", "Si", "Si", "C", "C", "C", "C", "C", "C", "C", "C", "Si", "Si", "Si", "Si", "Si", "Si", "Si", "Si", "C", "C", "C", "C", "C", "C", "C", "C", "Si", "Si", "Si", "Si", "Si", "Si", "Si", "Si", "C", "C", "C", "C", "C", "C", "C", "C", "Si", "Si", "Si", "Si", "Si", "Si", "Si", "Si", "C", "C", "C", "C", "C", "C", "C", "C", "Si", "Si", "Si", "Si", "Si", "Si", "Si", "Si", "C", "C", "C", "C", "C", "C", "C", "C", "Si", "Si", "Si", "Si", "Si", "Si", "Si", "Si", "C", "C", "C", "C", "C", "C", "C", "C", "Si", "Si", "Si", "Si", "Si", "Si", "Si", "Si", "C", "C", "C", "C", "C", "C", "C", "C", "Si", "Si", "Si", "Si", "Si", "Si", "Si", "Si", "Cu", "Te", "Te", "Te", "Cu", "Cu", "Te", "Te", "Te", "Te", "Cu", "Te", "Te", "Te", "Te", "Te", "Te", "Cu", "Cu", "Cu", "Cu", "Cu", "Cu", "Cu", "Cu", "Cu", "Cu", "Cu", "Cu", "Te", "Te", "Te", "Te", "Te", "Te"], "cartesian_positions_angstrom": [[-1.879, -3.328, -15.792], [-6.443, 0.911, -14.546], [-10.652, -1.704, -14.437], [-6.345, -5.725, -14.296], [-8.595, -0.306, -14.222], [-3.381, -7.412, -12.108], [-6.042, -4.464, -12.125], [-3.138, -4.62, -12.2], [-5.938, 1.841, -12.193], [-6.269, 4.498, -12.189], [-5.984, -1.776, -12.203], [-3.055, 1.945, -12.106], [-7.912, -1.538, -10.421], [-4.682, -7.672, -10.33], [-4.617, 1.544, -10.404], [-7.443, 1.548, -10.374], [-7.52, -4.634, -10.328], [-4.802, -4.623, -10.236], [-1.843, -1.544, -10.296], [-4.292, -1.559, -10.294], [-7.688, -0.007, -9.313], [-7.712, -3.065, -9.295], [-1.562, 0.007, -9.256], [-4.629, -6.159, -9.203], [-4.6, 0.002, -9.278], [-1.544, -3.094, -9.261], [-4.6, -3.078, -9.214], [-4.606, 3.072, -9.252], [-3.063, -6.155, -8.176], [-6.151, -0.014, -8.204], [-0.01, -0.012, -8.187], [-6.171, -3.046, -8.171], [-6.153, 3.09, -8.18], [-3.085, 0.019, -8.145], [-3.062, -3.116, -8.137], [-3.091, 3.074, -8.132], [-3.07, -7.703, -7.093], [-6.158, 1.534, -7.102], [-6.163, -4.601, -7.082], [-3.08, -1.544, -7.08], [-6.161, -1.527, -7.083], [-6.159, 4.619, -7.083], [-3.067, -4.638, -7.063], [-3.084, 1.542, -7.055], [-7.697, -1.539, -5.988], [-4.619, -1.54, -5.988], [-4.619, -4.619, -5.987], [-7.686, 1.535, -5.987], [-7.7, -4.612, -5.988], [-4.629, 1.537, -5.986], [-1.54, -1.538, -5.989], [-4.609, -7.698, -5.988], [-4.618, -3.08, -4.902], [-4.621, -0.001, -4.901], [-4.621, 3.08, -4.903], [-7.695, -0.001, -4.9], [-1.536, -3.079, -4.902], [-1.537, -0.0, -4.901], [-4.618, -6.159, -4.902], [-7.698, -3.078, -4.9], [-3.079, -6.157, -3.81], [-3.079, -3.079, -3.81], [-3.079, 0.0, -3.81], [-6.157, -3.079, -3.81], [-6.157, 0.0, -3.81], [-6.157, 3.079, -3.81], [0.0, 0.0, -3.81], [-6.157, -6.157, -3.81], [-3.079, -4.618, -2.721], [-3.079, -1.539, -2.721], [-3.079, 1.539, -2.721], [-6.157, -1.539, -2.721], [-6.157, 1.539, -2.721], [-6.157, 4.618, -2.721], [-3.079, -7.696, -2.721], [-6.157, -4.618, -2.721], [-7.696, -1.539, -1.633], [-1.539, -4.618, -1.633], [-1.539, -1.539, -1.633], [-4.618, -4.618, -1.633], [-4.618, -1.539, -1.633], [-4.618, 1.539, -1.633], [-7.696, -4.618, -1.633], [-1.539, 1.539, -1.633], [-7.696, 0.0, -0.544], [-1.539, -3.079, -0.544], [-1.539, 0.0, -0.544], [-4.618, -3.079, -0.544], [-4.618, 0.0, -0.544], [-4.618, 3.079, -0.544], [-7.696, -3.079, -0.544], [-4.618, -6.157, -0.544], [-6.157, -3.079, 0.544], [-6.157, 0.0, 0.544], [-6.157, 3.079, 0.544], [-3.079, -6.157, 0.544], [-3.079, -3.079, 0.544], [-3.079, 0.0, 0.544], [-6.157, -6.157, 0.544], [0.0, 0.0, 0.544], [-6.157, -1.539, 1.633], [-6.157, 1.539, 1.633], [-6.157, 4.618, 1.633], [-3.079, -4.618, 1.633], [-3.079, -1.539, 1.633], [-3.079, 1.539, 1.633], [-6.157, -4.618, 1.633], [-3.079, -7.696, 1.633], [-4.618, -4.618, 2.721], [-4.618, -1.539, 2.721], [-4.618, 1.539, 2.721], [-7.696, -1.539, 2.721], [-1.539, -4.618, 2.721], [-1.539, -1.539, 2.721], [-1.539, 1.539, 2.721], [-7.696, -4.618, 2.721], [-4.618, -3.079, 3.81], [-4.618, 0.0, 3.81], [-4.618, 3.079, 3.81], [-7.696, 0.0, 3.81], [-1.539, -3.079, 3.81], [-1.539, 0.0, 3.81], [-4.618, -6.157, 3.81], [-7.696, -3.079, 3.81], [-3.079, -6.155, 4.901], [-3.077, -3.08, 4.902], [-3.079, -0.002, 4.902], [-6.158, -3.079, 4.901], [-6.156, 0.001, 4.9], [-6.158, 3.079, 4.901], [0.001, 0.003, 4.901], [-3.077, 3.076, 4.902], [-6.157, 4.62, 5.985], [-6.155, -4.62, 5.987], [-3.08, 1.537, 5.99], [-6.156, 1.54, 5.986], [-3.077, -1.542, 5.99], [-3.079, -4.619, 5.992], [-6.159, -1.538, 5.984], [-3.082, -7.693, 5.988], [-4.618, 4.616, 7.075], [-4.62, 1.542, 7.082], [-4.62, -1.544, 7.075], [-7.698, -1.529, 7.076], [-1.536, -1.534, 7.08], [-4.618, -4.617, 7.084], [-7.693, 1.531, 7.081], [-1.541, 1.534, 7.084], [-7.702, -3.072, 8.145], [-4.621, -0.005, 8.152], [-1.532, -3.081, 8.152], [-4.612, -6.16, 8.166], [-4.611, 3.084, 8.173], [-1.536, -0.0, 8.182], [-4.615, -3.078, 8.174], [-7.699, -0.001, 8.185], [-6.186, -3.073, 9.237], [-3.102, -0.019, 9.256], [-9.213, -3.076, 9.265], [-6.135, -6.163, 9.259], [-6.138, -0.003, 9.261], [-6.167, 3.091, 9.253], [-3.048, -3.072, 9.252], [-3.093, -6.158, 9.28], [-6.157, -1.552, 10.346], [-3.082, 1.526, 10.34], [-3.069, -7.693, 10.373], [-6.161, -4.609, 10.335], [-6.162, 4.628, 10.345], [-3.066, -1.545, 10.339], [-6.151, 1.544, 10.331], [-3.07, -4.614, 10.35], [-4.6, -1.864, 11.375], [-1.546, 1.199, 11.407], [-7.679, -1.311, 11.45], [-4.63, 4.468, 11.387], [-4.619, 1.698, 11.401], [-4.618, -4.34, 11.394], [-1.54, -1.344, 11.523], [-7.681, 1.512, 11.456], [-1.479, -3.067, 13.095], [-7.718, -3.08, 13.32], [-4.764, -6.16, 13.26], [-4.654, -0.134, 13.255], [-4.379, 3.116, 13.208], [-7.357, 0.198, 13.252], [-1.865, -3.189, 15.613], [-5.237, 3.173, 15.566], [-3.015, -0.021, 16.604], [-7.752, 0.13, 15.803], [-5.392, 0.722, 16.701], [-2.171, 0.053, 19.343], [-7.818, -4.644, 19.224], [-3.295, -3.294, 19.284], [-5.778, 1.533, 19.258], [-4.166, -6.26, 19.278], [-6.693, -1.648, 19.317], [-3.872, 1.153, 20.896], [-6.465, 5.403, 20.974], [-4.981, -2.49, 21.069], [-7.56, 2.083, 20.963], [-6.036, -5.385, 20.88], [-8.488, -0.86, 20.974], [-2.587, -1.801, 21.217], [-5.27, 3.2, 21.507], [-3.718, -4.78, 21.532], [-6.127, -0.083, 21.46], [-4.645, -7.315, 21.707], [-7.282, -3.145, 21.511], [-4.323, -0.804, 23.146], [-7.142, 3.858, 23.101], [-5.545, -4.04, 23.19], [-7.993, 0.722, 23.168], [-3.546, 2.299, 23.246], [-9.092, -2.373, 23.168]]}}], "notes_on_the_results": {"notes": ["the relaxation of cell 1 stopped before it had settled, so those values aren't a fully relaxed interface's", "at electron barriers under 0.02 eV the Fermi level is inside r²SCAN's own conduction band, whose electrons may hold the barrier up", "the search could add or remove atoms at the chemical potentials given, as if from a reservoir, and the interface energy includes what that gained; had the two crystals been their only source, with pure elements left over, the same cells would give 1.71 J/m², or less if those elements reacted in turn", "the learned potential has this contact's own cell up to 4% from r²SCAN's, so its choice of cells, and the strain energy that the interface energy rests on, are less sure"]}, "run_times": ["structure search with the learned potential PET-MAD, 3 runs (123 to 215 atoms): 521 to 663 s each on 16 vCPUs (Intel Xeon).", "r²SCAN relaxation in our DFT code, 3 runs (123 to 215 atoms): 117 to 1,503 s each on 16 vCPUs (Intel Xeon).", "r²SCAN single point in our DFT code (189 atoms): 473 s on 16 vCPUs (Intel Xeon).", "r²SCAN single point in our DFT code, 2 runs (123 to 215 atoms): 108 to 498 s each on 16 vCPUs (Intel Xeon)."]}